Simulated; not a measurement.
{"formula": "LuAu4", "space_group": "I4/m", "property": "electron–phonon coupling and superconductivity", "method": {"name": "Harmonic phonons and their coupling to the electrons by linear response in PBEsol, with spin–orbit coupling, and then the isotropic Eliashberg equations, with an assumed μ* of 0.13, the conventional value (arXiv:cond-mat/9604124), which we take at the phonons' root mean square energy", "program": "dft", "known_error": "In our tests on 11 heavy superconductors it gave 0.4 to 3.4 times the measured transition temperatures, and typically 0.8 times."}, "notes": ["The mesh of phonons stands for a supercell 12 Å wide. The electrons' smearing of 0.4 eV, with which the phonons were calculated, can hide a weak charge-density wave. For the sums over the Fermi surface, the phonons and their coupling were interpolated onto a much denser mesh.", "A transition temperature of zero means that none was found down to 0.1 K.", "It's in PBEsol since we don't run r²SCAN's linear response with spin–orbit coupling."], "caution": "Some of these results are doubtful; see the notes after them.", "values": {"electron_phonon_coupling_lambda": 0.22, "lambda_by_the_element_that_moves": {"Lu": 0.04, "Au": 0.18}, "three_lowest_branches_share_of_lambda_percent": 35, "most_strongly_coupled_share_of_the_zone_that_gives_half_of_lambda_percent": 43, "superconducting_temperature_K": 0.0, "superconducting_temperature_at_other_mu_star_K": {"0.10": 0, "0.16": 0}, "superconducting_temperature_anisotropic_K": 0.0, "sommerfeld_coefficient_with_phonon_enhancement_mJ_per_K2_per_mol_of_formula_units": 3.9, "states_of_both_spins_at_fermi_level_per_eV_per_atom": 0.27, "plasma_energy_eV": 4.9, "root_mean_square_fermi_speed_1e6_m_per_s": 0.78, "coupling_weighted_logarithmic_mean_phonon_energy_meV": 9.1, "coupling_weighted_root_mean_square_phonon_energy_meV": 11, "lambda_times_mean_square_phonon_energy_meV2": 25, "phonon_energy_below_which_half_of_lambda_lies_meV": 9.2, "highest_phonon_energy_meV": 18}, "structure": {"cell": {"a": 6.706, "c": 4.122}, "sites": [["Lu", "2a", 0, 0, 0], ["Au", "8h", 0.2, 0.3985, 0]], "relaxed_in": "r²SCAN", "starting_structure": "a calculated one from the Materials Project"}, "ground_state": {"method": "r²SCAN", "program": "dft", "energy_above_hull_meV_per_atom": 0, "magnetic_order": "none"}, "notes_on_the_results": {"notes": ["The values aren't for the structure given, but for the one to which it relaxes again in PBEsol without spin–orbit coupling, where its volume is 2.8% smaller.", "With an eighth of the points on the mesh for the Fermi surface, λ comes out within 1%. The full mesh's density of states is within 3% of the converged one. The phonons' own mesh wasn't refined. The phonons were calculated directly at none of the wavevectors that would double the primitive cell, so an instability there could be missed."]}, "run_times": {"this_property": ["PBEsol single point, 2 runs (5 atoms): 5 s (96 k-points) and 16 s (1,215 k-points) on 4 vCPUs (Intel Xeon).", "PBEsol relaxation (5 atoms, 384 k-points, 6 steps): 13 s on 4 vCPUs (Intel Xeon).", "PBEsol+SOC DFPT electron–phonon coupling with its ground state, Boltzmann resistivity and Eliashberg equations (5 atoms, 9×9×9 k-mesh, 3×3×3 q-mesh, 20×20×20 fine k- and q-mesh): 3.1 h on 60 vCPUs (Intel Xeon).", "Together these used 187 vCPU-hours."]}}